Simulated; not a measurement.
{"formula": "MnIn2F8", "space_group": "C2/m", "property": "effective masses", "method": {"name": "r²SCAN+U without spin–orbit coupling or phonons, as the bare bands' conductivity masses, averaged over each edge's carriers at 300 K", "program": "The DFT code and BoltzTraP2 26.3.1"}, "notes": ["A carrier's mass is the harmonic mean over directions.", "The distance to the next band is the least at one k-point, among the states within 0.1 eV of the edge.", "Spin–orbit coupling on its heavy atoms can change the masses markedly.", "The moments are held in their order, which a real crystal may have lost at 300 K. Another order, even of nearly the same energy, can halve or double a heavy mass.", "These masses can depend strongly on the U, and with the same U two codes differed by a quarter in one of our tests. Real carriers in such a crystal may hop as small polarons, which are left out.", "The remaining notes are on the crystal's structure and ground state.", "In our tests on five chlorides and bromides, the gap in r²SCAN with a U was up to 1.5 eV too narrow. We have tested no fluoride, whose gap may be several eV too narrow.", "r²SCAN+U can choose the wrong magnetic order, or give one to a crystal that really has none."], "caution": "Some of these results are doubtful; see the notes after them.", "values": {"electron_mass_mₑ": 0.51, "electron_masses_by_direction_mₑ": {"at 19° from a": 0.47, "along b": 0.49, "at 19° from the normal to the ab plane": 0.58}, "electron_density_of_states_mass_mₑ": 0.51, "effective_density_of_conduction_states_at_300_K_per_cm3": 9.1e+18, "distance_to_the_next_conduction_band_of_its_spin_eV": 2.17, "hole_mass_mₑ": 10, "hole_masses_by_direction_mₑ": {"at 25° from [101]": 5.5, "along b": 16, "at 5° from [10−1]": 20}, "hole_density_of_states_mass_mₑ": 7.7, "effective_density_of_valence_states_at_300_K_per_cm3": 5.4e+20, "distance_to_the_next_valence_band_of_its_spin_eV": 0.52}, "structure": {"cell": {"a": 8.867, "b": 6.678, "c": 5.153, "beta": 104.16}, "sites": [["Mn", "2a", 0, 0, 0], ["In", "4i", 0.3201, 0, 0.5631], ["F", "4i", 0.1661, 0, 0.7964], ["F", "4i", 0.4361, 0, 0.252], ["F", "8j", 0.1455, 0.1939, 0.2988]], "relaxed_in": "r²SCAN+U (U = 1.7 eV on Mn)", "starting_structure": "a calculated one from the Alexandria database"}, "ground_state": {"method": "r²SCAN+U", "program": "dft", "energy_above_hull_meV_per_atom": 21, "magnetic_order": "antiferromagnetic"}, "notes_on_the_results": {"notes": ["The magnetic cell is twice as large as the crystal's primitive cell. That folds the bands, so the next band can be the same one, brought from another wavevector."], "on_the_method": {"known_error": "We have no test on magnets or on bands as narrow as its holes', whose masses depend strongly on the functional and the U, and whose real carriers often hop as small polarons."}}, "run_times": {"this_property": ["r²SCAN+U single point with band energies, 5 runs (22 atoms, 120 k-points, spin-polarised): from 26 s (bands at 55 k-points) to 74 s (bands at 320 k-points) on 16 vCPUs (AMD EPYC), summing to 4.5 min.", "BoltzTraP2, band interpolation and Boltzmann transport (22 atoms, 4 bands, 387 irreducible k-points): 5 s on 4 vCPUs (AMD EPYC).", "Together these used 72 vCPU-minutes."]}}